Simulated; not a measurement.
{"formula": "Sr2Pt3Zn4In", "space_group": "P-4m2", "property": "optical response and colour of a metal", "method": {"name": "r²SCAN", "program": "dft", "known_error": "In our tests on 21 metals, its reflectance near 633 nm missed the measured one by 4 percentage points in the median, but by 19 to 28 in copper, TiN and AuAl₂, and in an earlier test by 38 in VN."}, "notes": ["The spectrum is that of independent particles, without local fields or spin–orbit coupling. The free electrons' damping isn't calculated, but taken as 0.1 eV. The transitions between bands are smeared by 0.1 eV, and their lifetimes, which would smooth peaks and dips, are left out.", "A reflectance is a flat surface's at normal incidence, and the colour is that of its mirror reflection in daylight. They and ε are means over polarisations. The film is free-standing and has that mean ε, and the sunlight is AM1.5G. The sphere is far smaller than the wavelength, and a value for a range is a mean over photon energy.", "The lowest plasmon is taken as the first energy at which ε₁ rises through zero with an ε₂ under 2, or under 5 if that zero is sharp. The strongest peak of energy loss can lie far higher. Over 8 eV ε₁ often grazes zero, so the plasmon can be many eV wide, and another zero could have counted. Its energy hasn't been tested against measurement."], "structure": {"cell": {"a": 4.235, "c": 11.303}, "sites": [["Sr", "2g", 0, 0.5, 0.2619], ["Pt", "1a", 0, 0, 0], ["Pt", "2g", 0, 0.5, 0.6292], ["Zn", "1c", 0.5, 0.5, 0.5], ["Zn", "1d", 0, 0, 0.5], ["Zn", "2g", 0, 0.5, 0.8539], ["In", "1b", 0.5, 0.5, 0]], "relaxed_in": "r²SCAN", "starting_structure": "a calculated one from the Alexandria database"}, "values": {"unscreened_plasma_energy_of_free_electrons_eV": 4.57, "least_unscreened_plasma_energy_over_polarisations_eV": 3.38, "polarisation_of_plasmon_and_onset": "across c", "lowest_plasmon_eV": 11.38, "interband_onset_eV": null, "reflectance_percent": {"450 nm": 53, "550 nm": 63, "633 nm": 64, "650 nm": 63}, "permittivity_at_633_nm": {"ε1": -9.2, "ε2": 18}, "interband_ε2": {"0.5 eV": 91, "0.75 eV": 60, "1 eV": 36, "1.25 eV": 24, "1.5 eV": 17, "2 eV": 17, "3 eV": 9.2, "5 eV": 4.5}, "plasmonic_quality_−ε1/ε2_at_633_nm": 0.52, "colour_CIELAB": {"L*": 83, "a*": 0, "b*": 9, "C*": 9}, "sunlight_absorbed_by_an_opaque_piece_percent": 33, "daylight_through_a_10_nm_film_percent": 31, "width_of_hyperbolic_range_eV": 0.0, "absorption_of_a_small_sphere_in_water_um2_per_um3": {"400 to 700 nm": 22, "700 to 1350 nm": 5.3}, "mean_interband_ε2_from_800_to_2500_nm": 41}, "ground_state": {"method": "r²SCAN", "program": "dft", "energy_above_hull_meV_per_atom": 50, "magnetic_order": "none"}, "notes_on_the_results": {"notes": ["The free electrons' plasma energy is 4.57 eV (5.1 across c and 3.4 along c). The plasmon is given for light polarised across c, where the crystal conducts best. That polarisation's ε₁ first rises through zero at 6.52 eV, but with an ε₂ of 2.3 that is too damped to count as a plasmon. With such a loss a zero counts only if its width is under a fifth of its energy, and this one's width is 2.16 eV. The lowest zero that is sharp, or has little loss, is the plasmon at 11.38 eV.", "For light polarised across c, the ε₂ of the transitions between bands is already over 1 at 0.3 eV, the lowest energy that is looked at, so no onset is given. A clear window, in which it stays under 1 just above the plasmon, is looked for only where the plasmon lies under 5 eV.", "At 633 nm, depending on the polarisation, it reflects 63% across c and 65% along c, a contrast of 2 points.", "The absorption of a small sphere of it in water has no strong, clear peak between 0.5 and 5 eV, but rises to 111 μm² per μm³ by 5 eV. The sphere's plasmon needs ε₁ near −3.5 and a small ε₂.", "From 7.48 eV to 7.85 eV, ε₁ is negative for one polarisation and positive for another, and that is the widest of several such stretches. But to count as hyperbolic it has to be larger in size than ε₂ in both, and no such range is 0.05 eV wide. Within that stretch it comes nearest at 7.72 eV, where ε is 0.48 + 3.4i across c and −0.14 + 2.9i along c."]}, "run_times": {"this_property": ["r²SCAN single point with independent-particle optics (10 atoms, 300 k-points, 75-point k-mesh for the optics, 155 bands, k·p interpolation between the k-points): 81 s on 4 vCPUs (AMD EPYC)."]}}